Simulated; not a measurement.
{"formula": "Sc6Co2Zn", "space_group": "Immm", "property": "orbital make-up of the electronic states", "method": {"name": "r²SCAN, with Löwdin's projections of the states", "program": "our DFT code", "known_error": "In our tests on 61 crystals, our DFT code and VASP agreed within 0.05 eV on a centre and 1 point on a share nine times in ten, but another choice of orbitals often changes a share by 10 to 60% of itself, and typically moves a centre by 0.1 eV, or by 0.3 for an early metal's d and 0.7 for a metal's p."}, "notes": ["Our DFT code projects the states on free atoms' orbitals, made orthogonal by Löwdin's method, and our own script averages over energy, so counts and shares are approximate.", "A shell's centre is the mean energy of the middle 80% of its filled states, over all its element's atoms, and its marks are the means around their 10% and 90% points. Its count includes its share of the bonds, so a formally empty shell has one too.", "In our tests against measurement (in arXiv:1505.05245 and arXiv:2007.11150), r²SCAN put the d states of Zn and Cd 1.6 to 3.2 eV too high.", "Energies are from the Fermi level, and states are counted down to −12 eV, or −17 for Sc 3d and Zn 3d. A shell may have gaps between its marks, so its centre is a mean and needn't be a level. Weight in a distant band can pull a mark far out, and the centre too.", "Densities of states are of both spins, and are converged to about 5%, except beside narrow peaks and in dips. Those at the Fermi level are averaged over about 0.1 eV, so beside a steep edge they take in its tail.", "The rest of the states lies in shells that aren't named, such as most elements' outer s, or in no orbital, as between the atoms. Most metals' empty p shells aren't projected on, so their neighbours' counts and shares take in part of that weight.", "The d shell of Sc is wide enough to take in part of the neighbours' states, so its weight in the filled states and at the Fermi level can be too high.", "The remaining notes are on the crystal's structure and ground state.", "r²SCAN puts the magnetic metals Cr, Fe and Co too low in energy beside many of their compounds, so one that has been made can seem unstable, most of all where that element is among its competing phases."], "caution": "The crystal's structure or ground state is in some doubt; see the notes after the results.", "values": {"filled_shells": {"Sc 3d": {"electrons_per_atom": 1.9, "centre_eV": -1.34, "lower_mark_eV": -3.1, "upper_mark_eV": -0.2}, "Co 3d": {"electrons_per_atom": 8.0, "centre_eV": -1.77, "lower_mark_eV": -2.7, "upper_mark_eV": -0.8}, "Zn 3d": {"electrons_per_atom": 9.9, "centre_eV": -6.95, "lower_mark_eV": -7.2, "upper_mark_eV": -6.7}}, "states_at_the_fermi_level_per_eV_per_atom": 1.05, "mean_states_per_eV_per_atom_in_ranges_from_the_fermi_level": {"−1.5 to 0 eV": 1.07, "−0.3 to 0 eV": 1.02, "0 to 0.3 eV": 0.91, "0 to 1.5 eV": 1.15}, "shares_at_the_fermi_level_percent": {"Sc 3d": 67, "Co 3d": 13, "the rest": 20}, "states_at_the_fermi_level_per_eV_per_atom_of_its_element": {"Sc 3d": 1.06, "Co 3d": 0.61, "Zn 3d": 0.025}}, "structure": {"cell": {"a": 8.613, "b": 8.81, "c": 9.173}, "sites": [["Sc", "8l", 0, 0.3007, 0.2397], ["Sc", "8m", 0.1934, 0, 0.1742], ["Sc", "8n", 0.2799, 0.3171, 0], ["Co", "4g", 0, 0.1583, 0], ["Co", "4i", 0, 0, 0.3799], ["Zn", "2b", 0, 0.5, 0.5], ["Zn", "2d", 0.5, 0, 0.5]], "relaxed_in": "r²SCAN", "starting_structure": "a calculated one from the Alexandria database"}, "ground_state": {"method": "r²SCAN", "program": "our DFT code", "energy_above_hull_meV_per_atom": 39, "magnetic_order": "antiferromagnetic", "kind_of_order_is_decided_in_this_method": false}, "notes_on_the_results": {"notes": ["Within 1.5 eV of the Fermi level the density of states, per eV and atom and averaged over about 0.1 eV, is highest (1.74) at +1.35 eV. Within 1.5 eV of the Fermi level it is lowest (0.64) at +0.55 eV.", "The remaining notes are on the crystal's structure and ground state.", "The magnetic order is undecided, since the lowest states are too close to rank with confidence. DFT often gives a metal weak moments that the real one lacks, so this one's may not be real."]}, "run_times": {"this_property": ["Our DFT code, r²SCAN single point with density of states, 2 runs (36 atoms, 448-point k-mesh for the density of states, spin-polarised): 11 min (4×4×4 k-mesh) and 29 min (252 k-points) on 16 vCPUs (AMD EPYC)."]}}